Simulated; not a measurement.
{"formula": "Ba4As2ICl", "space_group": "P2/m", "property": "orbital make-up of the electronic states", "method": {"name": "r²SCAN+rVV10, with Löwdin's projections of the states", "program": "our DFT code", "known_error": "In our tests on 61 crystals, our DFT code and VASP agreed within 0.05 eV on a centre and 1 point on a share nine times in ten, but another choice of orbitals often changes a share by 10 to 60% of itself, and typically moves a centre by 0.1 eV, or by 0.3 for an early metal's d and 0.7 for a metal's p."}, "notes": ["Our DFT code projects the states on free atoms' orbitals, made orthogonal by Löwdin's method, and our own script averages over energy, so counts and shares are approximate.", "A shell's centre is the mean energy of the middle 80% of its filled states, over all its element's atoms, and its marks are the means around their 10% and 90% points. Its count includes its share of the bonds, so a formally empty shell has one too.", "Energies are from the valence-band top, and states are counted down to −17 eV. A shell may have gaps between its marks, so its centre is a mean and needn't be a level. Weight in a distant band can pull a mark far out, and the centre too.", "The shares of the highest filled and the lowest empty state are means over any states that are degenerate with them. Those within 0.3 eV can differ, since a flatter band nearby can outweigh that state.", "The rest of the states lies in shells that aren't named, such as most elements' outer s, or in no orbital, as between the atoms. Most metals' empty p shells aren't projected on, so their neighbours' counts and shares take in part of that weight.", "The empty d shell of Ba is projected on for the shares, and not for the counts.", "The d shell of Ba is wide enough to take in part of the neighbours' states, so its weight in the filled states can be too high.", "These states are calculated without spin–orbit coupling, which would split Ba 5p and I 5p.", "The remaining notes are on the crystal's structure and ground state.", "The gap in r²SCAN+rVV10 is typically 20 to 30% too narrow, by our tests."], "structure": {"cell": {"a": 8.273, "b": 4.774, "c": 8.348, "beta": 109.3}, "sites": [["Ba", "2m", 0.2675, 0, 0.7858], ["Ba", "2n", 0.2454, 0.5, 0.2189], ["As", "1a", 0, 0, 0], ["As", "1e", 0.5, 0.5, 0], ["I", "1f", 0, 0.5, 0.5], ["Cl", "1g", 0.5, 0, 0.5]], "relaxed_in": "r²SCAN+rVV10", "starting_structure": "a calculated one from the Alexandria database"}, "values": {"filled_shells": {"Ba 5p": {"electrons_per_atom": 6.0, "centre_eV": -12.98, "lower_mark_eV": -13.3, "upper_mark_eV": -12.7}, "As 4s": {"electrons_per_atom": 1.8, "centre_eV": -8.36, "lower_mark_eV": -9.7, "upper_mark_eV": -8.3}, "As 4p": {"electrons_per_atom": 5.0, "centre_eV": -0.42, "lower_mark_eV": -1.1, "upper_mark_eV": -0.1}, "I 5p": {"electrons_per_atom": 5.7, "centre_eV": -3.86, "lower_mark_eV": -4.2, "upper_mark_eV": -3.6}, "Cl 3p": {"electrons_per_atom": 5.8, "centre_eV": -4.37, "lower_mark_eV": -4.5, "upper_mark_eV": -4.1}}, "shares_within_0.3_eV_of_the_valence_band_top_percent": {"As 4p": 69, "Ba 5d": 26, "the rest": 4}, "shares_within_0.3_eV_of_the_conduction_band_bottom_percent": {"Ba 5d": 94, "As 4p": 1, "the rest": 4}, "shares_of_the_highest_filled_state_percent": {"As 4p": 70, "Ba 5d": 26, "Cl 3p": 2, "the rest": 2}, "shares_of_the_lowest_empty_state_percent": {"Ba 5d": 96, "the rest": 4}}, "ground_state": {"method": "r²SCAN+rVV10", "program": "our DFT code", "energy_above_hull_meV_per_atom": 20, "magnetic_order": "none"}, "notes_on_the_results": {"notes": ["The highest energy at which Ba 5p holds most of the states is −12.55 eV, and the next band begins 4.00 eV above that."]}, "run_times": {"this_property": ["Our DFT code, r²SCAN+rVV10 single point with density of states, 2 runs (8 atoms, 96 k-points, 588-point k-mesh for the density of states): 30 to 43 s each on 16 vCPUs (Intel Xeon).", "Of these, the runs added for the analysis of the shells (methods run: r²SCAN+rVV10) used 8.0 vCPU-minutes.", "Of these, the runs added for the analysis of the band edges (methods run: r²SCAN+rVV10) used 11 vCPU-minutes.", "A calculation may also rest on runs that weren't added for it."]}}